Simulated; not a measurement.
{"material": "WS₂ on BiTeBr", "family": "stacked monolayers of unlike semiconductors", "design": {"first": "BiTeBr", "second": "WS2"}, "what": "The band offsets of one monolayer on another. The barrier for an electron is the second sheet's conduction edge less the first's, and for a hole the first's valence edge less the second's. Where a sheet's two faces are of different elements, the one named last faces the other sheet. A polar sheet's free structure may be given either way up. No sheet's stability was tested. Structures are Cartesian, in Å.", "method": "The programs are VASP 6.6.1 (our patched build r9) and our DFT code, both without spin polarisation. Each free sheet is relaxed in r²SCAN+rVV10 in VASP, within its structure type, after a rough relaxation in PBEsol. Its band edges against the vacuum are from HSE06 in VASP, plus a shift by spin–orbit coupling. Its r²SCAN edges, which are given for comparison, are also VASP's, without the coupling. For BiTeBr, the spin–orbit shift is the difference between HSE06's bands with and without the coupling, in our DFT code. That sheet's bands are then interpolated onto a finer k-mesh, with the help of r²SCAN's bands with the coupling, also from our DFT code. The rise in the vacuum level across BiTeBr is from HSE06 in VASP, plus what the coupling adds to it in our DFT code's HSE06. For WS₂, the spin–orbit shift is from r²SCAN in VASP. A slightly strained common cell gives the spacing, the binding and the dipole that joining makes, which is added to the offsets. The stack is relaxed in r²SCAN+rVV10 in VASP, with no dipole correction. Its binding and dipole are from single points in r²SCAN+rVV10 in our DFT code, with a dipole correction and without spin–orbit coupling. The common cell stands for a twisted or incommensurate stack, on which the spacing and binding depend. The sheets' mixing of states and screening of each other are left out, as are excitons, and an alloy is one ordered cell. The check against measurements used only VASP, with spin–orbit shifts from r²SCAN, so the steps in our DFT code are untested against measurement.", "check_against_measurements": {"summary": "No barrier for electrons was scored against a measurement in this family. Five between dichalcogenides of Mo, W or Pt were missed by 0.07 eV on average (Baranowski 2017, Li 2021, Catanzaro 2023, Zhao 2024, Zhang 2025). The one that was found for another sheet, from MoS₂ into BN, is converted from two measurements for holes that disagree (Xing 2020, Huberich 2026), and the calculation is 1.3 eV under their mean. The barrier for holes failed its check, mostly through doubtful measurements that it missed by up to 2.8 eV, as from WSe₂ into SnS₂ (Zribi 2019). It was 0.4 to 0.5 eV too small into BN from three dichalcogenides (Ulstrup 2019, Sushko 2020, Magorrian 2022), and 0.4 too large from MoSe₂ into PbI₂ (Xiao 2020). From WS₂ into GaS it is 0.97 eV, against 0.58 for stoichiometric GaS and 0.92 for a sulphur-poor film (Lu 2021). The least change below is a guess from those misses. No binding energy was checked.", "properties": {"barrier for electrons": {"bar": "unchecked", "least_change_taken_as_resolved": "0.6 eV"}}, "failed": {"barrier for holes": "an error in a change of 1.12 eV, against a bar of 0.35 and 1.07 for predicting no change, mostly through three doubtful measurements among nine"}}, "first": {"name": "BiTeBr", "formula": "BiTeBr", "structure_type": "octahedra, like CdI₂", "edges_against_the_facing_vacuum_eV": {"r2SCAN": {"valence": -6.791, "conduction": -4.794}, "HSE06": {"valence": -7.059, "conduction": -4.787}, "HSE06_with_spin_orbit_shift": {"valence": -6.918, "conduction": -5.692}}, "edges_in_this_cell's_zone": ["0.24 Å⁻¹ from Γ", "Γ"], "gap_eV": 1.226, "least_direct_gap_eV": 1.325, "vacuum_rise_from_far_to_facing_side_eV": 1.069, "before_relaxing": {"symbols": ["Br", "Bi", "Te"], "cell": [[4.0326, 0.0, 0.0], [-2.0163, 3.492334, 0.0], [0.0, 0.0, 17.483081]], "positions": [[0.0, 2.328223, 7.0], [0.0, 0.0, 8.591157], [2.0163, 1.164111, 10.483081]]}, "relaxed": {"symbols": ["Br", "Bi", "Te"], "cell": [[4.280194, 0.0, 0.0], [-2.140097, 3.706757, 0.0], [0.0, 0.0, 17.579722]], "positions": [[-0.0, 2.471171, 7.0], [-0.0, 0.0, 8.828595], [2.140097, 1.235586, 10.579722]]}}, "second": {"name": "WS2", "formula": "WS2", "structure_type": "trigonal prisms, like MoS₂", "edges_against_the_facing_vacuum_eV": {"r2SCAN": {"valence": -5.894, "conduction": -3.929}, "HSE06": {"valence": -6.093, "conduction": -3.777}, "HSE06_with_spin_orbit_shift": {"valence": -5.878, "conduction": -3.834}}, "edges_in_this_cell's_zone": ["K", "K"], "gap_eV": 2.044, "least_direct_gap_eV": 2.044, "vacuum_rise_from_far_to_facing_side_eV": -0.0, "before_relaxing": {"symbols": ["S", "W", "S"], "cell": [[3.1702, 0.0, 0.0], [-1.5851, 2.745474, 0.0], [0.0, 0.0, 17.166287]], "positions": [[0.0, 1.830316, 7.0], [0.0, 0.0, 8.583144], [0.0, 1.830316, 10.166287]]}, "relaxed": {"symbols": ["S", "W", "S"], "cell": [[3.173337, 0.0, 0.0], [-1.586668, 2.74819, 0.0], [0.0, 0.0, 17.126216]], "positions": [[-0.0, 1.832127, 7.0], [-0.0, 0.0, 8.563108], [-0.0, 1.832127, 10.126216]]}}, "alignment": "type II, with electrons in BiTeBr and holes in WS₂, 0.19 eV apart", "barriers_from_first_into_second_eV": {"electron": 1.857, "hole": -1.038}, "stack": {"principal_strains": [[-0.0096, -0.0096], [0.0098, 0.0098]], "spacing_A": 3.381, "rigid_binding_meV_per_A2": 12.43, "rise_of_second_sheet_by_the_dipole_eV": -0.001, "before_relaxing": {"symbols": ["Br", "Bi", "Te", "Br", "Bi", "Te", "Br", "Bi", "Te", "Br", "Bi", "Te", "S", "W", "S", "S", "W", "S", "S", "W", "S", "S", "W", "S", "S", "W", "S", "S", "W", "S", "S", "W", "S"], "cell": [[8.478524, 0.0, 0.0], [-4.239262, 7.342616, 0.0], [0.0, 0.0, 24.080938]], "positions": [[0.0, 2.447538, 10.579722], [0.0, 0.0, 8.751127], [2.119631, 1.22377, 7.0], [-2.119631, 6.118846, 10.579722], [-2.119631, 3.671308, 8.751127], [0.0, 4.895078, 7.0], [4.239262, 2.447538, 10.579722], [4.239262, 0.0, 8.751127], [6.358893, 1.22377, 7.0], [2.119631, 6.118846, 10.579722], [2.119631, 3.671308, 8.751127], [4.239262, 4.895078, 7.0], [4.549262, 2.617538, 17.080938], [5.154871, 4.365781, 15.51783], [4.549262, 2.617538, 13.954722], [0.915609, 6.813319, 17.080938], [5.760479, 1.218945, 15.51783], [0.915609, 6.813319, 13.954722], [1.521218, 3.666483, 17.080938], [2.126827, 5.414726, 15.51783], [1.521218, 3.666483, 13.954722], [2.126827, 0.519648, 17.080938], [2.732435, 2.26789, 15.51783], [2.126827, 0.519648, 13.954722], [-1.506826, 4.715429, 17.080938], [-0.901218, 6.463671, 15.51783], [-1.506826, 4.715429, 13.954722], [7.577306, 1.568593, 17.080938], [-0.295609, 3.316835, 15.51783], [7.577306, 1.568593, 13.954722], [3.943653, 5.764374, 17.080938], [0.31, 0.17, 15.51783], [3.943653, 5.764374, 13.954722]]}, "relaxed": {"symbols": ["Br", "Bi", "Te", "Br", "Bi", "Te", "Br", "Bi", "Te", "Br", "Bi", "Te", "S", "W", "S", "S", "W", "S", "S", "W", "S", "S", "W", "S", "S", "W", "S", "S", "W", "S", "S", "W", "S"], "cell": [[8.478524, 0.0, 0.0], [-4.239262, 7.342616, 0.0], [0.0, 0.0, 24.106722]], "positions": [[0.004244, 2.452106, 10.619127], [0.000663, -0.001247, 8.769478], [2.119545, 1.223498, 7.0008], [-2.121675, 6.119973, 10.622085], [-2.118385, 3.672845, 8.766608], [-0.000594, 4.894777, 7.0], [4.234172, 2.444394, 10.60193], [4.238814, 0.000223, 8.767562], [6.358833, 1.223433, 7.001096], [2.122808, 6.11656, 10.620637], [2.118489, 3.671025, 8.769124], [4.240271, 4.896174, 7.000811], [4.548519, 2.61843, 17.106722], [5.155834, 4.36733, 15.552337], [4.550862, 2.618464, 14.011909], [0.914207, 6.810808, 17.102444], [5.759818, 1.217731, 15.555516], [0.91203, 6.81627, 13.997168], [1.521121, 3.668175, 17.100615], [2.127138, 5.4152, 15.545634], [1.523768, 3.667256, 13.990869], [2.126015, 0.519273, 17.101248], [2.73118, 2.269011, 15.551346], [2.128473, 0.523146, 13.993846], [-1.505304, 4.71436, 17.100612], [-0.90261, 6.46355, 15.547887], [-1.505874, 4.712489, 13.994645], [-0.89899, 1.568529, 17.102855], [-0.29433, 3.315889, 15.546716], [-0.905543, 1.564223, 13.999676], [3.942032, 5.765723, 17.101707], [0.31039, 0.168979, 15.54781], [3.945224, 5.763097, 13.992641]]}}, "run_times": ["HSE06 bands of a free sheet in our DFT code, on 12×12 k-points (3 atoms): 24 s on 16 vCPUs (Intel Xeon).", "HSE06 bands of a free sheet with spin–orbit coupling in our DFT code, on 12×12 k-points (3 atoms): 322 s on 16 vCPUs (AMD EPYC).", "r²SCAN bands of a free sheet with spin–orbit coupling in our DFT code, on 24×24 k-points (3 atoms): 55 s on 16 vCPUs (Intel Xeon).", "single point in r²SCAN+rVV10, in our DFT code, 3 runs (12 to 33 atoms): 13 to 36 s each on 8 vCPUs (AMD EPYC, Intel Xeon)."]}